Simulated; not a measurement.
{"formula": "Mg5Au2Sn2", "space_group": "Cmce", "property": "optical response and colour of a metal", "method": {"name": "r²SCAN", "program": "dft", "known_error": "In our tests on 21 metals, its reflectance near 633 nm missed the measured one by 4 percentage points in the median, but by 19 to 28 in copper, TiN and AuAl₂, and in an earlier test by 38 in VN."}, "notes": ["The spectrum is that of independent particles, without local fields or spin–orbit coupling. The free electrons' damping isn't calculated, but taken as 0.1 eV. The transitions between bands are smeared by 0.1 eV, and their lifetimes, which would smooth peaks and dips, are left out.", "A reflectance is a flat surface's at normal incidence, and the colour is that of its mirror reflection in daylight. They and ε are means over polarisations. The film is free-standing and has that mean ε, and the sunlight is AM1.5G. The sphere is far smaller than the wavelength, and a value for a range is a mean over photon energy.", "r²SCAN puts the filled d bands of Au too high, so any transitions from them begin too low, in a true metal by some tenths of an eV.", "The lowest plasmon is taken as the first energy at which ε₁ rises through zero with an ε₂ under 2, or under 5 if that zero is sharp. The strongest peak of energy loss can lie far higher. Over 8 eV ε₁ often grazes zero, so the plasmon can be many eV wide, and another zero could have counted. Its energy hasn't been tested against measurement."], "values": {"unscreened_plasma_energy_of_free_electrons_eV": 4.39, "least_unscreened_plasma_energy_over_polarisations_eV": 3.9, "polarisation_of_plasmon_and_onset": "along a", "lowest_plasmon_eV": 11.23, "interband_onset_eV": null, "reflectance_percent": {"450 nm": 79, "550 nm": 79, "633 nm": 78, "650 nm": 77}, "permittivity_at_633_nm": {"ε1": -25, "ε2": 26}, "interband_ε2": {"0.5 eV": 134, "0.75 eV": 78, "1 eV": 61, "1.25 eV": 54, "1.5 eV": 39, "2 eV": 24, "3 eV": 6.7, "5 eV": 2.7}, "plasmonic_quality_−ε1/ε2_at_633_nm": 0.96, "colour_CIELAB": {"L*": 91, "a*": 0, "b*": 0, "C*": 0}, "sunlight_absorbed_by_an_opaque_piece_percent": 23, "daylight_through_a_10_nm_film_percent": 17, "width_of_hyperbolic_range_eV": 0.0, "absorption_of_a_small_sphere_in_water_um2_per_um3": {"400 to 700 nm": 9.9, "700 to 1350 nm": 2.6}, "mean_interband_ε2_from_800_to_2500_nm": 68}, "structure": {"cell": {"a": 14.549, "b": 7.335, "c": 7.395}, "sites": [["Mg", "4a", 0, 0, 0], ["Mg", "16g", 0.1204, 0.1603, 0.3374], ["Au", "8f", 0, 0.1382, 0.6384], ["Sn", "8d", 0.2117, 0, 0]], "relaxed_in": "r²SCAN", "starting_structure": "a calculated one from the Alexandria database"}, "ground_state": {"method": "r²SCAN", "program": "dft", "energy_above_hull_meV_per_atom": 98, "magnetic_order": "none"}, "notes_on_the_results": {"notes": ["The free electrons' plasma energy is 4.39 eV (5.0 along a, 3.9 along b and 4.2 along c). The plasmon is given for light polarised along a, where the crystal conducts best. With the transitions between bands, the lowest plasmon lies at 11.23 eV, where that polarisation's ε₁ rises through zero and ε₂, with the free electrons' part, is 0.70.", "For light polarised along a, the ε₂ of the transitions between bands is already over 1 at 0.3 eV, the lowest energy that is looked at, so no onset is given. A clear window, in which it stays under 1 just above the plasmon, is looked for only where the plasmon lies under 5 eV.", "At 633 nm, depending on the polarisation, it reflects 79% along a, 79% along b and 76% along c, a contrast of 3 points.", "The absorption of a small sphere of it in water has no strong, clear peak between 0.5 and 5 eV, but rises to 199 μm² per μm³ by 5 eV. The sphere's plasmon needs ε₁ near −3.5 and a small ε₂."]}, "run_times": {"this_property": ["r²SCAN single point with independent-particle optics (18 atoms, 144 k-points, 36-point k-mesh for the optics, 230 bands, k·p interpolation between the k-points): 64 s on 16 vCPUs (Intel Xeon)."]}}